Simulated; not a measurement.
{"formula": "CdAl2S4", "space_group": "I-4", "property": "Seebeck coefficient against doping and temperature", "of": {"carriers": "electrons"}, "method": {"name": "Boltzmann equation at a constant relaxation time, on r²SCAN's bands with spin–orbit coupling", "program": "The DFT code and BoltzTraP2 26.3.1", "known_error": "In our only tests with gaps over 1 eV in r²SCAN, on three oxides and TiCoSb, whose gaps reach 2.2 eV, it fell short of all 14 measured coefficients, typically by a third."}, "notes": ["BoltzTraP2 interpolated the bands from 237 k-points that symmetry leaves distinct, and misses further points near the edges by about 1 meV.", "Each mass is that of one parabolic band with as many electrons and the same conductivity or Seebeck coefficient.", "The values without an axis are for grains of all orientations side by side.", "While one sign of carrier conducts, the coefficient depends on how the relaxation time changes with energy, and not on its length. The second set of values has scattering in proportion to the density of states, which in doped crystals missed measurements by more, nearly always falling short, and sometimes had the wrong sign.", "Doping only moves the Fermi level in the static crystal's bands, which is crude at 10²¹ per cm³. Phonon drag and polarons are left out, and whether the crystal can be so doped or so heated isn't calculated.", "The remaining notes are on the crystal's structure and ground state.", "The gap in r²SCAN is typically 20 to 30% too narrow, by our tests."], "caution": "Some of these results are doubtful; see the notes after them.", "structure": {"cell": {"a": 5.597, "c": 10.163}, "sites": [["Cd", "2a", 0, 0, 0], ["Al", "2b", 0, 0, 0.5], ["Al", "2c", 0, 0.5, 0.25], ["S", "8g", 0.2361, 0.2202, 0.6339]], "relaxed_in": "r²SCAN", "starting_structure": "a measured one from the Crystallography Open Database"}, "values": {"net_doping_per_cm3": [1e+18, 1e+19, 1e+20, 1e+21], "seebeck_coefficient_microvolt_per_K": {"300 K": [-336, -154, -43, null], "600 K": [-427, -235, -84, null], "900 K": [-484, -289, -123, null]}, "seebeck_coefficient_with_scattering_by_density_of_states_microvolt_per_K": {"300 K": [-285, -113, -20, null], "600 K": [-374, -185, -44, null], "900 K": [-425, -231, -67, null]}, "seebeck_coefficient_by_axis_microvolt_per_K": {"a": {"300 K": [-336, -154, -43, null], "600 K": [-427, -235, -83, null], "900 K": [-483, -288, -122, null]}, "c": {"300 K": [-336, -154, -44, null], "600 K": [-428, -236, -85, null], "900 K": [-485, -290, -123, null]}}, "conductivity_over_relaxation_time_1e18_per_ohm_m_s": {"300 K": [0.094, 0.92, 7.9, null], "600 K": [0.089, 0.87, 7.7, null], "900 K": [0.083, 0.82, 7.4, null]}, "conductivity_over_relaxation_time_by_axis_1e18_per_ohm_m_s": {"a": {"300 K": [0.1, 1.0, 8.8, null], "600 K": [0.099, 0.97, 8.5, null], "900 K": [0.093, 0.91, 8.2, null]}, "c": {"300 K": [0.072, 0.71, 6.2, null], "600 K": [0.069, 0.68, 6.0, null], "900 K": [0.065, 0.64, 5.8, null]}}, "fermi_level_above_the_conduction_band_bottom_eV": {"300 K": [-0.03, 0.04, 0.24, null], "600 K": [-0.13, 0.0, 0.23, null], "900 K": [-0.24, -0.05, 0.21, null]}, "conductivity_mass_in_electron_masses": {"300 K": [0.3, 0.31, 0.36, null], "600 K": [0.32, 0.32, 0.37, null], "900 K": [0.34, 0.34, 0.38, null]}, "seebeck_mass_in_electron_masses": {"300 K": [0.29, 0.29, 0.31, null], "600 K": [0.3, 0.3, 0.32, null], "900 K": [0.31, 0.31, 0.33, null]}, "highest_power_factor_over_relaxation_time_1e10_W_per_m_K2_s": {"300 K": 2.2, "600 K": 6.0, "900 K": 15}, "doping_at_that_power_factor_per_cm3": {"300 K": 1e+19, "600 K": 4e+19, "900 K": 4e+20}, "seebeck_coefficient_at_that_power_factor_microvolt_per_K": {"300 K": -136, "600 K": -135, "900 K": -78}, "with_a_coefficient_of_at_least_100_microvolt_per_K": {"highest_power_factor_over_relaxation_time_1e10_W_per_m_K2_s": {"900 K": 11}, "doping_at_that_power_factor_per_cm3": {"900 K": 1e+20}, "seebeck_coefficient_at_that_power_factor_microvolt_per_K": {"900 K": -125}}, "gap_of_these_bands_eV": 3.36}, "ground_state": {"method": "r²SCAN", "program": "dft", "energy_above_hull_meV_per_atom": 0, "magnetic_order": "none"}, "notes_on_the_results": {"notes": ["The bands have a gap of 3.36 eV, against a gap of 3.36 eV without spin–orbit coupling.", "Within 0.3 eV of their bottom, the conduction bands have minima at Γ (one valley).", "A null Seebeck coefficient at one doping is where the Fermi level would lie over 0.5 eV beyond the gap, which wasn't calculated.", "The highest power factor is sought among the dopings of 10¹⁷ to 10²¹ per cm³ that give the coefficient the carriers' own sign, and leave the Fermi level within 0.5 eV of the gap. At 900 K it is still rising at one of those limits. At 900 K its coefficient is under 100 μV/K in size, so the carriers' own conduction of heat would leave a poor thermoelectric."]}, "run_times": {"this_property": ["r²SCAN+SOC single point with band energies, 3 runs (7 atoms, 4×4×4 k-mesh): from 5 s (bands at 24 k-points) to 25 s (bands at 214 k-points) on 16 vCPUs (AMD EPYC), summing to 39 s.", "BoltzTraP2, band interpolation and Boltzmann transport (7 atoms, 18 bands, 237 irreducible k-points): 7 s on 4 vCPUs (AMD EPYC).", "BoltzTraP2, band interpolation and search for valleys (7 atoms, 18 bands, 237 irreducible k-points): 3 s on 4 vCPUs (AMD EPYC).", "Together these used 11 vCPU-minutes."]}}